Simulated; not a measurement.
{"material": "amorphous SiO₂/largely crystalline HfO₂ with an oxide layer of 75% Al and 25% Lu", "family": "dipole layers between amorphous silica and largely crystalline hafnia", "design": {"dopant": "Al", "codopant": "Lu", "share": 25}, "added_cations_1e14_per_cm2": {"Al": 5.44, "Lu": 1.81}, "method": "Learned potentials made this structure. NEP89 quenched the two films, and PET-MAD relaxed them, and then, with every mass set to 25 u, melted the middle of the stack at 5000 K, held it at 3200 K for 4.5 ps, cooled it to 1400 K in 9 ps and then to 100 K, and relaxed it. r²SCAN at 500 eV (PAW, Γ point, dipole correction) then relaxed it for up to 12 steps, towards 0.12 eV/Å. Atoms tagged 0 stayed where the potentials put them, and those tagged 2 moved as one body. The undoped stacks' and crystalline oxides' values were calculated beforehand in the DFT code, with the same PAW files. A threshold shift is the vacuum step of a blank, which is the same stack with a layer of HfO₂, less this stack's.", "check_against_measurements": "This method missed its check: for six elements, differences between mean shifts were 0.32 V off, where 0.25 was allowed and predicting no change gives 0.44. That supports a large change's direction, and not its size. The other quantities are unchecked. Measured with Al alone, in other stacks: +40 mV for each 10¹⁴/cm² (Suarez-Segovia et al., IEEE Electron Device Letters), and +0.12 V for 0.56 nm of its oxide (Zheng et al., IEEE Transactions on Electron Devices, 2022). No measured shift was compared for Lu.", "limits": "There is no silicon channel, gate metal or fixed charge, and the layer was put at the interface by hand. The potentials have no explicit long-range electrostatics. PET-MAD's energies favour large dipoles more than r²SCAN's do, so it probably exaggerates differences between layers. The slab's free faces can set its gap. The melt's height is fixed by an assumed volume for each oxide, which the added thickness mostly repeats.", "note": "This is one small glass. Its step scatters from glass to glass by 0.6 to 1.2 V, depending on the layer, so only the mean of many is a prediction. A state's shares are as the DFT code divides it among the atoms, and another division would give other shares.", "zero_of_the_shifts": "The blank only adds HfO₂ to HfO₂, which should shift nothing, yet its vacuum step lies 0.26 ± 0.05 V from that of the stack with no layer, for an unknown cause. So the zero of these shifts is unsure by about that much, and those from the blank were mostly more negative than the measured ones. This layer's mean shift is negative from the blank and positive from the stack with no layer, so the calculation doesn't show which way it moves a threshold.", "threshold_shift_of_all_cells_V": {"mean": -0.041, "standard_error": 0.077, "cells": 127, "mean_from_the_stack_with_no_layer": 0.223}, "r2SCAN": {"vacuum_step_hafnia_less_silica_eV": -0.644, "slab_gap_eV": 3.876, "highest_filled_state_shares": {"Si": 0.0, "O": 0.96, "Hf": 0.04, "Al": 0.0, "Lu": 0.0}, "lowest_empty_state_shares": {"Si": 0.01, "O": 0.45, "Hf": 0.51, "Al": 0.02, "Lu": 0.01}, "threshold_shift_V": 0.023, "largest_force_left_eV_per_angstrom": 0.072, "dopants": {"Al": {"effective_coordination_number": 3.94, "oxygen_bond_angstrom": 1.786, "share_of_its_oxygens_on_Si": 0.58, "share_of_its_oxygens_on_Hf": 0.54}, "Lu": {"effective_coordination_number": 5.22, "oxygen_bond_angstrom": 2.259, "share_of_its_oxygens_on_Si": 0.36, "share_of_its_oxygens_on_Hf": 0.82}}, "Si_O_Si_bridges": 39, "oxygens_on_one_Si": 18, "O_O_bonds": 0}, "structure_from_the_learned_potentials": {"cell_angstrom": [10.5, 10.5, 29.0], "elements": "Si O O Si Si O O O O Si O O O Si O Si O Si O O O O Si O Si Si Si Si O O Si O O O Si Si Si Si O O O O Si O O O Si O O O O O O O O Si O O O O O O O O O Si O Si O Si O Si O O O Hf O O Hf O Hf Hf Hf O O Hf Hf O Hf O O O Hf O Hf O O O O O Hf Hf O O Hf O Hf O O O O O O Hf Hf O O Hf O O O O O Hf O Hf O O O Hf O Hf O O O Hf Hf O O Hf O O O O Al O Lu O Al O O Al O O Al Al O O O Al O O Lu O", "tags": "01111010111010101101110001110011001101001000010100111111110111100010000121221121212121122221121111212221221111211112212212112222221221121211212111111111111111111111", "positions_angstrom": [[6.169, 8.598, 8.549], [0.657, 0.211, 11.481], [10.004, 3.189, 9.616], [9.86, 10.016, 10.799], [5.859, 5.622, 13.418], [3.147, 6.063, 6.79], [4.27, 5.266, 13.441], [7.966, 6.501, 6.046], [5.522, 7.958, 9.908], [3.178, 5.759, 16.864], [2.621, 4.598, 15.834], [3.481, 0.656, 8.21], [5.283, 3.82, 10.591], [1.668, 5.991, 7.48], [6.244, 9.469, 11.775], [1.436, 3.488, 6.181], [0.979, 9.333, 13.57], [0.6, 0.359, 13.117], [7.749, 8.847, 8.74], [3.309, 3.083, 11.989], [5.116, 0.937, 10.284], [1.56, 7.401, 11.594], [9.06, 3.06, 6.526], [9.16, 4.525, 7.171], [2.323, 1.757, 8.397], [9.65, 4.133, 10.869], [4.599, 1.387, 14.436], [1.59, 6.168, 10.499], [2.502, 4.258, 5.168], [5.231, 5.897, 5.39], [8.792, 7.85, 9.454], [8.049, 4.316, 10.791], [0.892, 1.212, 8.919], [1.892, 6.64, 8.96], [6.457, 7.913, 11.234], [3.231, 4.013, 13.294], [6.396, 6.218, 6.534], [1.082, 7.751, 13.126], [6.425, 4.864, 7.471], [9.197, 1.808, 7.56], [6.625, 4.183, 13.159], [5.918, 7.503, 7.389], [6.14, 3.351, 6.894], [2.119, 2.193, 6.845], [5.834, 2.175, 7.964], [3.013, 2.91, 9.348], [3.899, 4.96, 5.817], [2.894, 5.203, 10.739], [10.445, 3.09, 5.586], [4.702, 3.563, 6.145], [2.061, 7.002, 14.168], [9.619, 0.976, 13.601], [0.144, 5.432, 10.674], [9.936, 3.37, 12.235], [6.041, 6.875, 12.408], [5.665, 0.488, 11.724], [6.058, 4.284, 16.778], [9.065, 0.662, 9.947], [7.493, 2.953, 6.011], [4.631, 0.673, 12.983], [7.934, 7.383, 10.78], [10.107, 8.7, 9.881], [2.321, 3.9, 20.281], [9.209, 6.753, 8.378], [0.376, 6.528, 6.559], [5.028, 0.92, 8.628], [8.878, 9.566, 11.983], [9.854, 1.72, 9.042], [5.696, 10.062, 8.128], [9.309, 6.097, 6.929], [1.32, 4.409, 7.541], [3.666, 3.766, 10.557], [7.352, 9.997, 22.015], [8.568, 4.391, 17.225], [2.099, 2.261, 23.78], [5.603, 3.633, 22.305], [7.06, 7.384, 17.255], [0.527, 4.494, 17.791], [3.854, 6.216, 23.408], [9.97, 7.14, 18.61], [2.102, 3.631, 22.307], [5.712, 3.098, 18.472], [9.102, 8.883, 22.307], [5.859, 9.312, 20.116], [5.605, 5.071, 23.831], [7.105, 0.506, 19.922], [3.792, 5.646, 20.096], [7.351, 7.471, 21.823], [0.354, 6.218, 23.408], [0.35, 7.47, 21.823], [9.102, 7.512, 23.781], [5.328, 4.021, 20.111], [1.686, 8.045, 18.632], [5.604, 10.321, 23.83], [7.209, 0.08, 16.086], [3.518, 0.899, 15.566], [7.428, 2.261, 18.99], [5.387, 9.917, 16.695], [2.099, 7.511, 23.783], [0.375, 9.715, 18.174], [2.102, 8.882, 22.309], [7.354, 6.218, 23.407], [3.847, 7.47, 21.824], [9.067, 10.067, 20.02], [0.352, 0.968, 23.405], [0.352, 9.995, 22.017], [0.598, 0.38, 19.902], [3.405, 4.884, 18.208], [1.806, 9.274, 20.232], [6.964, 1.495, 12.084], [0.348, 2.219, 21.821], [3.882, 2.923, 14.391], [1.461, 1.603, 13.673], [1.967, 3.136, 18.569], [9.886, 2.81, 17.109], [9.102, 10.321, 23.831], [3.846, 2.219, 21.822], [0.885, 5.721, 15.095], [0.354, 4.747, 22.018], [2.103, 10.32, 23.831], [2.33, 1.108, 19.007], [5.6, 2.262, 23.776], [0.01, 2.136, 18.914], [5.544, 8.444, 18.338], [2.105, 5.07, 23.832], [3.853, 0.968, 23.406], [9.1, 2.262, 23.777], [3.853, 4.746, 22.017], [5.6, 7.512, 23.779], [9.103, 3.633, 22.305], [1.276, 2.304, 16.545], [7.353, 0.969, 23.404], [3.852, 9.995, 22.017], [8.326, 1.789, 16.259], [3.474, 8.968, 18.119], [5.602, 8.883, 22.306], [3.81, 0.451, 17.657], [7.348, 2.222, 21.82], [5.24, 1.104, 18.892], [9.081, 8.869, 18.169], [9.104, 5.071, 23.831], [5.134, 6.746, 19.187], [7.353, 4.748, 22.015], [3.761, 2.59, 17.418], [8.132, 0.252, 12.986], [8.887, 9.26, 16.229], [8.52, 7.739, 14.787], [6.085, 1.657, 15.035], [0.298, 2.967, 13.644], [7.354, 9.975, 18.156], [1.649, 4.294, 13.59], [6.127, 6.052, 16.553], [4.482, 6.595, 16.455], [10.162, 7.024, 13.565], [6.742, 3.464, 11.497], [9.725, 5.688, 17.623], [6.709, 6.082, 14.796], [9.739, 6.463, 16.022], [2.148, 6.63, 19.794], [2.821, 2.697, 15.858], [7.401, 9.755, 14.258], [1.865, 6.742, 16.876], [7.53, 3.586, 15.32], [9.967, 3.767, 15.02]]}, "structure_after_r2SCAN": {"cell_angstrom": [10.5, 10.5, 29.0], "elements": "Si O O Si Si O O O O Si O O O Si O Si O Si O O O O Si O Si Si Si Si O O Si O O O Si Si Si Si O O O O Si O O O Si O O O O O O O O Si O O O O O O O O O Si O Si O Si O Si O O O Hf O O Hf O Hf Hf Hf O O Hf Hf O Hf O O O Hf O Hf O O O O O Hf Hf O O Hf O Hf O O O O O O Hf Hf O O Hf O O O O O Hf O Hf O O O Hf O Hf O O O Hf Hf O O Hf O O O O Al O Lu O Al O O Al O O Al Al O O O Al O O Lu O", "tags": "01111010111010101101110001110011001101001000010100111111110111100010000121221121212121122221121111212221221111211112212212112222221221121211212111111111111111111111", "positions_angstrom": [[6.169, 8.598, 8.549], [0.653, 0.197, 11.487], [9.978, 3.191, 9.613], [9.85, 10.017, 10.804], [5.908, 5.603, 13.469], [3.147, 6.063, 6.79], [4.313, 5.258, 13.49], [7.966, 6.501, 6.046], [5.542, 7.954, 9.919], [3.267, 5.724, 16.98], [2.75, 4.58, 15.917], [3.481, 0.656, 8.21], [5.303, 3.788, 10.639], [1.668, 5.991, 7.48], [6.238, 9.442, 11.814], [1.436, 3.488, 6.181], [0.984, 9.308, 13.567], [0.611, 0.338, 13.125], [7.749, 8.847, 8.74], [3.317, 3.097, 12.03], [5.134, 0.914, 10.29], [1.576, 7.366, 11.622], [9.06, 3.06, 6.526], [9.16, 4.525, 7.171], [2.323, 1.757, 8.397], [9.688, 4.117, 10.899], [4.665, 1.356, 14.477], [1.606, 6.158, 10.505], [2.502, 4.258, 5.168], [5.231, 5.897, 5.39], [8.794, 7.851, 9.456], [8.085, 4.296, 10.894], [0.892, 1.212, 8.919], [1.892, 6.64, 8.96], [6.475, 7.894, 11.254], [3.288, 3.992, 13.359], [6.396, 6.218, 6.534], [1.089, 7.722, 13.153], [6.425, 4.864, 7.471], [9.197, 1.808, 7.56], [6.647, 4.149, 13.218], [5.918, 7.503, 7.389], [6.14, 3.351, 6.894], [2.119, 2.193, 6.845], [5.834, 2.175, 7.964], [3.022, 2.896, 9.372], [3.899, 4.96, 5.817], [2.916, 5.198, 10.731], [10.445, 3.09, 5.586], [4.702, 3.563, 6.145], [2.082, 7.002, 14.209], [9.633, 0.949, 13.619], [0.162, 5.422, 10.663], [10.073, 3.358, 12.239], [6.093, 6.845, 12.441], [5.68, 0.469, 11.737], [6.135, 4.226, 16.863], [9.066, 0.66, 9.942], [7.493, 2.953, 6.011], [4.661, 0.667, 13.009], [7.943, 7.365, 10.774], [10.105, 8.704, 9.882], [2.332, 3.841, 20.388], [9.209, 6.753, 8.378], [0.376, 6.528, 6.559], [5.028, 0.92, 8.628], [8.859, 9.566, 11.975], [9.854, 1.72, 9.042], [5.696, 10.062, 8.128], [9.309, 6.097, 6.929], [1.32, 4.409, 7.541], [3.682, 3.756, 10.587], [7.372, 9.913, 22.131], [8.645, 4.33, 17.286], [2.118, 2.177, 23.896], [5.622, 3.548, 22.421], [7.136, 7.312, 17.364], [0.604, 4.444, 17.835], [3.874, 6.132, 23.524], [10.025, 7.073, 18.681], [2.122, 3.547, 22.423], [5.796, 3.04, 18.584], [9.121, 8.799, 22.424], [5.887, 9.244, 20.216], [5.624, 4.987, 23.947], [7.137, 0.427, 20.031], [3.831, 5.591, 20.225], [7.37, 7.387, 21.94], [0.374, 6.134, 23.524], [0.369, 7.386, 21.939], [9.121, 7.428, 23.897], [5.363, 3.945, 20.217], [1.739, 8.011, 18.729], [5.623, 10.237, 23.946], [7.274, 0.019, 16.176], [3.609, 0.886, 15.63], [7.49, 2.198, 19.129], [5.448, 9.878, 16.786], [2.119, 7.427, 23.899], [0.409, 9.649, 18.269], [2.121, 8.798, 22.425], [7.373, 6.133, 23.523], [3.866, 7.386, 21.94], [9.108, 9.987, 20.129], [0.372, 0.884, 23.521], [0.372, 9.911, 22.133], [0.639, 0.323, 19.995], [3.451, 4.848, 18.324], [1.838, 9.228, 20.336], [6.982, 1.467, 12.109], [0.368, 2.135, 21.937], [3.96, 2.898, 14.435], [1.492, 1.562, 13.68], [2.036, 3.089, 18.668], [9.98, 2.754, 17.163], [9.122, 10.237, 23.947], [3.865, 2.135, 21.938], [0.994, 5.699, 15.19], [0.373, 4.663, 22.134], [2.122, 10.236, 23.948], [2.375, 1.05, 19.074], [5.619, 2.178, 23.892], [0.073, 2.075, 18.968], [5.584, 8.365, 18.441], [2.124, 4.985, 23.949], [3.872, 0.884, 23.522], [9.119, 2.178, 23.893], [3.872, 4.662, 22.134], [5.619, 7.428, 23.895], [9.122, 3.549, 22.421], [1.378, 2.287, 16.594], [7.372, 0.885, 23.52], [3.871, 9.911, 22.134], [8.376, 1.722, 16.368], [3.535, 8.924, 18.228], [5.621, 8.799, 22.423], [3.876, 0.406, 17.742], [7.367, 2.138, 21.937], [5.3, 1.05, 18.988], [9.118, 8.803, 18.28], [9.123, 4.987, 23.947], [5.188, 6.688, 19.331], [7.373, 4.664, 22.131], [3.852, 2.552, 17.52], [8.142, 0.208, 13.042], [8.926, 9.198, 16.335], [8.57, 7.683, 14.879], [6.164, 1.603, 15.062], [0.356, 2.941, 13.69], [7.4, 9.924, 18.255], [1.716, 4.264, 13.703], [6.212, 5.99, 16.64], [4.578, 6.57, 16.611], [10.176, 7.004, 13.605], [6.762, 3.437, 11.555], [9.788, 5.626, 17.696], [6.738, 6.056, 14.86], [9.822, 6.402, 16.089], [2.205, 6.59, 19.881], [2.941, 2.687, 15.954], [7.468, 9.699, 14.331], [1.958, 6.71, 16.955], [7.603, 3.509, 15.394], [9.99, 3.697, 15.062]]}, "run_times": ["melt and quench of 2 cells with the learned potential PET-MAD, 64 runs (164 atoms): 2,126 to 6,002 s each on 4 vCPUs (AMD EPYC, Intel Xeon).", "r²SCAN relaxation, 128 runs (164 atoms): 113 to 1,000 s each on 16 vCPUs (AMD EPYC, Intel Xeon).", "HSE06 single point, 4 runs (164 atoms): 379 to 558 s each on 16 vCPUs (AMD EPYC)."]}